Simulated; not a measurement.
{"formula": "VCo3In2", "space_group": "P4/mmm", "property": "electric field gradients and quadrupole couplings", "method": {"name": "r²SCAN", "program": "dft", "known_error": "In our tests on 74 crystals, none a known magnet or with a U, 83 quadrupole couplings lay typically 10% from the measured ones, but small ones can be far off, and in four salts with nearly degenerate d orbitals Fe's Mössbauer splittings were mostly 1.6 to 3 times too large."}, "notes": ["The gradients are for atoms at rest. Vzz is the tensor's principal value of largest size. A coupling is the size of eQVzz/h, for the isotope's tabulated quadrupole moment Q (Stone, IAEA, INDC(NDS)-0833, 2021). A site's number counts its element's sites in the structure's order.", "Spin–orbit coupling is left out, which can move the gradients at and beside In. In our tests it moved some heavy elements' by next to nothing, and Bi's in Bi₂Se₃ by over half.", "The remaining notes are on the crystal's structure and ground state.", "r²SCAN puts the magnetic metals Cr, Fe and Co too low in energy beside many of their compounds, so one that has been made can seem unstable, most of all where that element is among its competing phases.", "r²SCAN can give a metal moments that are too large, or that the real one lacks, and can choose the wrong order."], "caution": "Some of these results are doubtful; see the notes after them.", "structure": {"cell": {"a": 3.022, "c": 9.237}, "sites": [["V", "1a", 0, 0, 0], ["Co", "1d", 0.5, 0.5, 0.5], ["Co", "2h", 0.5, 0.5, 0.1386], ["In", "2g", 0, 0, 0.3248]], "relaxed_in": "r²SCAN", "starting_structure": "a guess, made by putting other elements into a known structure and scaling its cell"}, "values": {"sites": {"V": {"Vzz_1e21_V_per_m2": 2.69, "asymmetry": 0.0, "isotope": "51V", "quadrupole_coupling_size_MHz": 3.38, "highest_NQR_line_MHz": 0.724}, "Co1": {"Vzz_1e21_V_per_m2": 5.33, "asymmetry": 0.0, "isotope": "59Co", "quadrupole_coupling_size_MHz": 54.1, "highest_NQR_line_MHz": 11.6}, "Co2": {"Vzz_1e21_V_per_m2": -4.22, "asymmetry": 0.0, "isotope": "59Co", "quadrupole_coupling_size_MHz": 42.8, "highest_NQR_line_MHz": 9.18}, "In": {"Vzz_1e21_V_per_m2": -4.33, "asymmetry": 0.0, "Vzz_axis": "along c", "isotope": "115In", "quadrupole_coupling_size_MHz": 80.8, "highest_NQR_line_MHz": 13.5}}}, "ground_state": {"method": "r²SCAN", "program": "dft", "energy_above_hull_meV_per_atom": 102, "magnetic_order": "ferrimagnetic", "kind_of_order_is_decided_in_this_method": false}, "notes_on_the_results": {"notes": ["By Löwdin's projections, In's p orbital along the axis of Vzz holds 0.91 electrons, and the two across it 0.81 each on average. These counts move charge from anions to cations, so they compare only between sites with like neighbours, and to about 0.03 electron. In our tests an imbalance of under 0.2 electron followed the gradient poorly.", "At V, Co1 and Co2, a coarser mesh of k-points may change the gradient by up to a quarter, or by 0.04 × 10²¹ V/m² where it is small.", "The gradients are those of the magnetic state, whose order, uneven filling of the orbitals or slight distortion can give a site a gradient or an asymmetry that the structure's symmetry forbids. Where it makes a site's atoms differ, the largest is given. Vzz runs from +4.82 to +5.33 at Co1 and from −4.22 to −2.81 at Co2. An NQR line leaves out the hyperfine field of that order, which would split it.", "The remaining notes are on the crystal's structure and ground state.", "The crystal's relaxation moved far from the starting structure."]}, "run_times": {"this_property": ["r²SCAN single point with electric field gradients, 2 runs (12 atoms, spin-polarised): 44 s (512 k-points) and 1.7 min (1,156 k-points) on 16 vCPUs (AMD EPYC).", "r²SCAN single point (12 atoms, 512 k-points, spin-polarised): 45 s on 16 vCPUs (AMD EPYC).", "Together these used 51 vCPU-minutes."]}}